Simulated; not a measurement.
{"formula": "Ti4AlCN2", "space_group": "P6_3/mmc", "property": "orbital make-up of the electronic states", "method": {"name": "r²SCAN, with Löwdin's projections of the states", "program": "our DFT code", "known_error": "In our tests on 61 crystals, our DFT code and VASP agreed within 0.05 eV on a centre and 1 point on a share nine times in ten, but another choice of orbitals often changes a share by 10 to 60% of itself, and typically moves a centre by 0.1 eV, or by 0.3 for an early metal's d and 0.7 for a metal's p."}, "notes": ["Our DFT code projects the states on free atoms' orbitals, made orthogonal by Löwdin's method, and our own script averages over energy, so counts and shares are approximate.", "A shell's centre is the mean energy of the middle 80% of its filled states, over all its element's atoms, and its marks are the means around their 10% and 90% points. Its count includes its share of the bonds, so a formally empty shell has one too.", "What a shell has below the lowest energy that is counted, as in the 2s bands of N, O and F, is left out, so its count can be short.", "Energies are from the Fermi level, and states are counted down to −12 eV. A shell may have gaps between its marks, so its centre is a mean and needn't be a level. Weight in a distant band can pull a mark far out, and the centre too.", "Densities of states are of both spins, and are converged to about 5%, except beside narrow peaks and in dips. Those at the Fermi level are averaged over about 0.1 eV, so beside a steep edge they take in its tail.", "The rest of the states lies in shells that aren't named, such as most elements' outer s, or in no orbital, as between the atoms. Most metals' empty p shells aren't projected on, so their neighbours' counts and shares take in part of that weight."], "values": {"filled_shells": {"Ti 3d": {"electrons_per_atom": 2.7, "centre_eV": -3.01, "lower_mark_eV": -6.3, "upper_mark_eV": -0.3}, "Al 3p": {"electrons_per_atom": 2.3, "centre_eV": -2.76, "lower_mark_eV": -6.5, "upper_mark_eV": -1.0}, "C 2p": {"electrons_per_atom": 3.4, "centre_eV": -3.57, "lower_mark_eV": -5.6, "upper_mark_eV": -1.9}, "N 2p": {"electrons_per_atom": 4.1, "centre_eV": -5.26, "lower_mark_eV": -6.5, "upper_mark_eV": -3.8}}, "states_at_the_fermi_level_per_eV_per_atom": 0.43, "mean_states_per_eV_per_atom_in_ranges_from_the_fermi_level": {"−1.5 to 0 eV": 0.39, "−0.3 to 0 eV": 0.61, "0 to 0.3 eV": 0.29, "0 to 1.5 eV": 0.46}, "shares_at_the_fermi_level_percent": {"Ti 3d": 83, "C 2p": 6, "N 2p": 5, "Al 3p": 2, "the rest": 4}, "states_at_the_fermi_level_per_eV_per_atom_of_its_element": {"Ti 3d": 0.71, "Al 3p": 0.079, "C 2p": 0.19, "N 2p": 0.087}}, "structure": {"cell": {"a": 3.003, "c": 23.45}, "sites": [["Ti", "4e", 0, 0, 0.1551], ["Ti", "4f", "1/3", "2/3", 0.0528], ["Al", "2c", "1/3", "2/3", 0.25], ["C", "2a", 0, 0, 0], ["N", "4f", "1/3", "2/3", 0.6068]], "relaxed_in": "r²SCAN", "starting_structure": "a calculated one, made by putting other elements into a structure from the Materials Project or the Crystallography Open Database and relaxing it with the learned potential PET-OMat"}, "ground_state": {"method": "r²SCAN", "program": "our DFT code", "energy_above_hull_meV_per_atom": 9, "magnetic_order": "none"}, "notes_on_the_results": {"notes": ["Within 1.5 eV of the Fermi level the density of states, per eV and atom and averaged over about 0.1 eV, is highest (0.91) at +1.45 eV. Within 1.5 eV of the Fermi level it is lowest (0.14) at +0.55 eV."]}, "run_times": {"this_property": ["Our DFT code, r²SCAN single point with density of states (16 atoms, 588 k-points, 1,875-point k-mesh for the density of states): 17 s on 16 vCPUs (AMD EPYC)."]}}